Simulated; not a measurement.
{"formula": "Eu(OH)3", "space_group": "P6_3/m", "property": "refractive index and optical absorption", "method": {"name": "r²SCAN by independent particles, moved to HSE06's gap, without excitons, local fields, phonons or spin–orbit coupling", "program": "dft", "known_error": "We have no test on magnets, and in our tests on 54 other crystals with direct gaps over 1.2 eV, it missed the refractive index measured below the gap by 3% on average."}, "notes": ["Spin–orbit coupling, which is left out, splits a partly filled f shell, and may change the gap and this spectrum markedly.", "The onsets share the error of HSE06's gap. We have no test on trivalent europium, whose empty 4f level may set the gap, and in our tests on three chalcogenides of divalent europium, whose gaps start from 4f levels, HSE06 was 1 to 1.5 eV narrower than the measured gap.", "Coordinates of k are in the reciprocal axes of the conventional cell.", "The remaining notes are on the crystal's structure and ground state.", "r²SCAN puts Eu's filled 4f levels too high, which narrows the gap of a compound of divalent Eu or closes it, and its volume can be 5% too small. It also binds trivalent Eu too weakly, by about 0.6 eV for each Eu atom beyond its usual error, in our test against measurement.", "Beside the open 4f shell of trivalent Ce, Eu or Yb, the gap in r²SCAN usually opens at the 4f levels, and was 4 to 8 times too narrow in our tests on five oxides.", "r²SCAN can choose the wrong magnetic order, or give one to a crystal that really has none."], "caution": "Some of these results are doubtful; see the notes after them.", "structure": {"cell": {"a": 6.36, "c": 3.643}, "sites": [["Eu", "2c", "1/3", "2/3", 0.25], ["O", "6h", 0.3935, 0.0833, 0.25], ["H", "6h", 0.2762, 0.137, 0.25]], "relaxed_in": "r²SCAN", "starting_structure": "a calculated one from the Alexandria database"}, "values": {"refractive_index_at_long_wavelengths": 1.77, "electronic_permittivity": 3.15, "refractive_index_at_589_nm": 1.82, "refractive_index_at_589_nm_by_polarisation": {"across c": 1.78, "along c": 1.89}, "birefringence_at_long_wavelengths": 0.087, "birefringence_at_589_nm": 0.122, "abbe_number": 19, "onset_of_direct_absorption_at_1_per_μm_eV": 3.37, "onset_above_band_gap_eV": 0.08, "onset_of_direct_absorption_at_10_per_μm_eV": 3.47, "direct_absorption_at_589_nm_per_μm": 0, "efficiency_of_an_ideal_solar_cell_0.5_μm_thick_by_direct_absorption_percent": 1.8}, "measured": ["Measured: refractive index 1.735 (at 589 nm, only one index listed).", "Measured: refractive index 1.735 (at 589 nm)."], "ground_state": {"method": "r²SCAN", "program": "dft", "energy_above_hull_meV_per_atom": 0, "magnetic_order": "ferromagnetic", "kind_of_order_is_decided_in_this_method": false}, "notes_on_the_results": {"notes": ["Every transition is moved up by 2.92 eV, which makes the least direct gap 3.37 eV, as in HSE06. The band gap in HSE06 is 3.29 eV, and without phonons nothing is absorbed between the two.", "The transition across r²SCAN's least direct gap, at a point near k = (0.5, 0, 0.22), is weak: its Kane energy 2|p|²/m is 0.01 eV, as a mean over polarisations (0.00 across c and 0.04 along c). No transition at that point up to 3.0 eV higher has a mean Kane energy of 1 eV.", "Some polarisation reaches 1 per μm at 3.37 eV, and at 3.46 eV all of them do, a spread of 0.09 eV. By axis, it is first reached at 3.44 eV across c and 3.37 eV along c.", "Up to 10 eV, the mean ε₂, smoothed by 0.1 eV, has peaks of 1.9 at 3.7 eV, 1.3 at 4.4 eV, 0.61 at 5.2 eV and 0.49 at 5.9 eV.", "The shift exceeds the gap that it corrects, so the strength of the absorption near the edge is uncertain. Where that absorption is strong, the index is uncertain too, even at long wavelengths. In a magnet one shift for all transitions is crude, and those within an ion's own shell, which colour many such crystals, are missing. Its magnetic order, with its orbitals, has less symmetry than the given structure, and so adds to any difference between polarisations. Domains, or warmth, would average that part out. r²SCAN misplaces the f levels of Eu, so the transitions from or to them are unreliable.", "The order of its spins splits polarisations that the given structure makes alike, so the spread of the onsets is unsure, and the birefringence may owe something to that order.", "The remaining notes are on the crystal's structure and ground state.", "Learned potentials relaxed some other structures of this formula and put them higher, and DFT didn't calculate them, so one may still be lower.", "Its Eu has a moment of about 6 μB, which marks it as trivalent, or nearly so. The real trivalent ion has no moment in its ground state, since its orbital moment, which is left out here, cancels its spin. r²SCAN also puts its one empty majority-spin 4f level at or just above the Fermi level, which closes any real gap or makes it far too narrow.", "The magnetic order is undecided, since the lowest states are too close to rank with confidence.", "A distortion to a lower symmetry strains the crystal by up to 0.5% and shifts atoms by up to 0.04 Å, which is averaged out in the structure that is given."]}, "run_times": {"this_property": ["HSE06 single point with band energies (14 atoms, 60 k-points, bands at 6 k-points, spin-polarised): 36 s on 16 vCPUs (AMD EPYC).", "r²SCAN single point with independent-particle optics (14 atoms, 288 k-points, 72-point k-mesh for the optics, 101 bands, k·p interpolation between the k-points, spin-polarised): 24 s on 16 vCPUs (AMD EPYC).", "r²SCAN single point with independent-particle optics (14 atoms, 288 k-points, 1 k-point for the optics, 41 empty bands, spin-polarised): 48 s on 16 vCPUs (AMD EPYC).", "Together these used 29 vCPU-minutes."]}}